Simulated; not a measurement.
{"step": "Al(N(CH3)2)(C2H5)* → Al(N(CH3)2)* + C2H5*", "face": "γ-TiAl(110)", "about": "Part of a network of reactions for the thermal atomic layer deposition of TiAl on itself. The slab was cut from the crystal at rev-vdW-DF2's lattice (a = 2.808, c = 4.064 Å), and is 8.4 Å thick, with its lowest 57% of atoms held and Al outermost. Its indices are those of the usual four-atom cell, whose a is √2 times that one. In rev-vdW-DF2 it had the lowest surface energy, by only 1 to 3%, of 8 endings of 5 low-index faces that aren't polar, each in its smallest cell, at chemical potentials midway between those of the film's equilibria with its two neighbouring solids. In rev-vdW-DF2's tests of this slab with Cl, CO and an adatom, a finer k-mesh than the energies' moved an energy of adsorption by up to 0.02 eV (1.3%), a wider cell (where the site was the same) by 0.02 eV (1.4%), and more held layers by 0.09 eV (6.0%), where the percentages are of those energies' mean size. The film is taken to be this form of the crystal, though it may grow in another, or be amorphous. The clean slab has no moment in rev-vdW-DF2, but r²SCAN+rVV10 has a magnetic state that is 5 meV an atom lower, which isn't used.", "method": "Plane-wave PAW DFT in our DFT code. rev-vdW-DF2 made the structures and vibrations, from starts that learned potentials proposed, and r²SCAN+rVV10, optB88-vdW and RPBE are single points on those structures. optB88-vdW is close kin to rev-vdW-DF2, so their agreement shows little, and RPBE has no dispersion, so it binds large fragments too weakly. A star marks what is adsorbed. Each fragment is alone in its cell on a clean face, where a film that grows is crowded and rough. Energies are electronic, with no zero-point energy unless they say so. The slab is Al48Ti36, with its lowest 48 atoms held, in a cell of 1.37 nm² by 27.5 Å, with a dipole correction. Its k-mesh is 2×2 shifted for structures and 3×3 for energies, which are extrapolated from a Gaussian smearing of 0.2 eV. Each energy had a search for lower electronic states. rev-vdW-DF2's also tested for a magnet, and the other methods have spin only where it found one. Wavenumbers are with the slab held still, so by the reduced mass the stretch of a bond to one of its atoms is too low, by up to about half where that atom is much the lighter. Reactants and products are each at their lowest found, and apart, from runs that aren't among those timed here. Atoms count as bonded within 1.22 times the sum of their covalent radii plus 0.1 Å, and hollows of different stacking aren't told apart.", "search": "The learned potential PET-MAD began 18 scans and 40 guesses with the bonds half made, and refined the lowest, which it also tried at 24 other places. Another learned potential climbed from 32 copies of the lowest tops. DFT tried 2 of the lowest paths, and a lower one may exist. Moves between sites and conformers are taken to be faster than the step. One calculator jumped between all these structures, which is the likely cause of any warning on its trajectory's energy.", "known_errors": ["Against 15 barriers of small molecules on Ru, Rh, Ir and NiAl, derived from measurements (three are those of functionals that match molecular beams, one of them RPBE), the mean absolute error was 0.41 eV (46% of the mean size) in rev-vdW-DF2, 0.50 (55%) in r²SCAN+rVV10, 0.35 (39%) in optB88-vdW and 0.16 (18%) in RPBE. On average rev-vdW-DF2 put the 7 from the gas 0.56 eV (77%) too low, the 5 splittings on the surface 0.29 eV (31%) too low and the 3 recombinations 0.28 eV (22%) too high. In rev-vdW-DF2, 29 differences between them of over 0.2 eV (0.87 on average) were 58% off, and 86% had the right sign. So rev-vdW-DF2 missed our pass mark (0.2 eV and 25%, with differences under 50% off and 85% right in sign). RPBE met it. Trends between faces are barely tested. No measured case had a halogen, a precursor or a large ligand, or was on Mo or a silicide.", "In all 26 whole reactions that were checked against tabulated enthalpies (of metal halides, carbonyls and RuO₄), all four methods put the way from the gaseous precursor to the film too far uphill, by a mean 1.6 to 1.9 eV a molecule (47% to 57% of the mean size). Their spread doesn't show this error, and how it's shared among the steps is unknown.", "A random 162 steps were searched again on PET-MAD alone, about three times as hard and from another seed. In rev-vdW-DF2 its top was over 0.1 eV lower (about 14% of a typical barrier) in 24, and that much higher in 11. Only 10 of the lower ones were converged saddles that lead to the products, and those were at most 0.5 eV lower.", "As a test of the program alone, VASP made r²SCAN+rVV10 single points on the same structures for 1099 steps of smaller fragments without spin. Its barriers differed from our DFT code's by a mean 0.004 eV (0.6% of their mean size), and by at most 0.03."], "outcome": "The top is a saddle that was converged on DFT's forces, with a negative curvature along its mode. DFT relaxations from its two sides gave the structures before and after it. Those could stop at 0.05 eV/Å, so either may be a shelf and no true minimum.", "top_above_the_reactants_eV": {"rev-vdW-DF2": 0.84, "r²SCAN+rVV10": 0.92, "optB88-vdW": 0.85, "RPBE": 0.74, "range": "0.18 eV, 21% of their mean size (0.08 eV without RPBE)"}, "reaction_energy_eV": {"rev-vdW-DF2": 0.81, "r²SCAN+rVV10": 0.92, "optB88-vdW": 0.82, "RPBE": 0.73, "range": "0.19 eV, 23% of their mean size (0.11 eV without RPBE)", "signs": "agree"}, "rates": {"about": "By transition-state theory, at kT/h over the highest in free energy of the top and the two sides, with no tunnelling, diffusion or count of equivalent paths. Where two fragments meet, a constant is per site, and is to be multiplied by both coverages. The adsorbate's atoms vibrate harmonically on a rigid slab, with imaginary modes and those under 50 cm⁻¹ raised to that, which understates the entropy of what is loosely bound.", "°C": [200, 300, 400], "forward": {"rev-vdW-DF2_zero_point_change_to_the_top_eV": -0.05, "rev-vdW-DF2_prefactor_over_the_top_at_300_°C_per_s": "2.4e+13", "log10_rate_constant_per_s": {"rev-vdW-DF2": [4.8, 6.4, 7.5], "r²SCAN+rVV10": [3.7, 5.5, 6.8], "optB88-vdW": [4.7, 6.3, 7.4], "RPBE": [5.7, 7.2, 8.2], "range": [2.0, 1.7, 1.4], "range_without_RPBE": [1.1, 0.9, 0.7]}}, "backward": {"rev-vdW-DF2_zero_point_change_to_the_top_eV": -0.03, "rev-vdW-DF2_prefactor_over_the_top_at_300_°C_per_s": "1.1e+13", "log10_rate_constant_per_s": {"rev-vdW-DF2": [13.0, 13.0, 13.1], "r²SCAN+rVV10": [13.0, 13.1, 13.1], "optB88-vdW": [13.0, 13.1, 13.1], "RPBE": [13.0, 13.1, 13.1], "range": [0.0, 0.1, 0.0], "range_without_RPBE": [0.0, 0.1, 0.0]}}}, "in_rev-vdW-DF2": {"apart": {"Al(N(CH3)2)(C2H5)*": "Al to 4 Al and 1 Ti; N to 1 Al", "Al(N(CH3)2)*": "Al to 4 Al and 1 Ti; N to 1 Al", "C2H5*": "C to 1 Al"}, "along_the_path": {"before": {"eV_against_the_top_on_the_structures_mesh": -0.82, "parting_Al1–C2_Å": 2.0, "bonded": "Al to 4 Al and 1 Ti; N to 1 Al"}, "top": {"eV_against_the_top_on_the_structures_mesh": 0.0, "parting_Al1–C2_Å": 2.83, "bonded": "Al to 4 Al and 1 Ti; C to 1 Al"}, "after": {"eV_against_the_top_on_the_structures_mesh": -0.06, "parting_Al1–C2_Å": 3.35, "bonded": "Al to 4 Al and 1 Ti; C to 1 Al"}}, "at_the_top": {"bonds_to_the_slab_Å": {"Al1–Ti(s)": [2.51], "Al1–Al(s)": [2.72, 2.76, 2.81, 2.87], "C2–Al(s)": [2.07]}, "own_bonds_Å": {"C2–C5": 1.53, "Al1–N13": 1.83, "C9–N13": 1.46, "N13–C14": 1.46}, "bader_charge_e": -0.91, "bader_charges_e": {"Al1": 0.62, "C2": -0.66, "C5": 0.02, "C9": 0.33, "N13": -1.41, "C14": 0.34}, "work_function_eV": {"clean": 4.29, "with_it": 3.91}, "d_band_centre_of_the_bonded_atoms_when_clean_eV": 1.13, "largest_move_of_a_slab_atom_Å": 0.38, "wavenumbers_cm-1": "32i 51 61 63 72 89 121 155 171 202 209 234 241 254 287 375 405 535 603 857 918 945 978 1042 1071 1118 1140 1142 1189 1236 1358 1387 1390 1413 1413 1424 1426 1438 1442 1459 2844 2867 2870 2884 2902 2909 2918 2941 2960 2976 2978", "structure_Å": "Al1 0.00 0.00 1.14; C2 2.06 -1.49 2.40; H3 1.03 -1.55 2.82; H4 2.50 -2.47 2.66; C5 2.84 -0.37 3.09; H6 2.83 -0.46 4.19; H7 2.44 0.64 2.84; H8 3.90 -0.36 2.76; C9 -0.49 1.97 3.20; H10 0.11 1.79 4.11; H11 -1.38 2.56 3.49; H12 0.11 2.57 2.50; N13 -0.91 0.72 2.56; C14 -1.76 -0.08 3.44; H15 -2.65 0.50 3.74; H16 -2.11 -0.98 2.92; H17 -1.23 -0.39 4.36; Ti(s) 0.03 -0.15 -1.36; Al(s) 2.19 -1.55 0.33; Al(s) -2.11 -1.54 -0.04; Al(s) 2.13 1.29 -0.05; Al(s) -2.15 1.25 0.05"}}, "run_times": ["a search for a fragment's poses with the learned potential PET-MAD (101 atoms): 1,003 s on 16 vCPUs (Intel Xeon).", "a search for a step's saddles with the learned potential PET-MAD (101 atoms): 2,585 s on 16 vCPUs (Intel Xeon).", "rev-vdW-DF2 search for a saddle and its ends in our DFT code, with the learned potential PET-MAD choosing the steps, 2 runs (101 atoms): 1,866 to 4,584 s each on 16 vCPUs (Intel Xeon).", "rev-vdW-DF2 relaxation of a slab in our DFT code (84 atoms): 24 s on 16 vCPUs (AMD EPYC).", "rev-vdW-DF2 single point on a slab in our DFT code, with a search for lower electronic states, 3 runs (84 to 101 atoms): 22 to 809 s each on 16 vCPUs (AMD EPYC, Intel Xeon).", "r²SCAN+rVV10 single point on a slab in our DFT code, with a search for lower electronic states, 2 runs (84 to 101 atoms): 122 to 148 s each on 16 vCPUs (AMD EPYC).", "optB88-vdW single point on a slab in our DFT code, with a search for lower electronic states, 2 runs (84 to 101 atoms): 37 to 133 s each on 16 vCPUs (AMD EPYC).", "RPBE single point on a slab in our DFT code, with a search for lower electronic states, 2 runs (84 to 101 atoms): 27 to 84 s each on 16 vCPUs (AMD EPYC, Intel Xeon).", "searches for saddles and their ends with a learned potential, and not DFT (101 atoms): 13 s on one shared H100.", "rev-vdW-DF2 force constants of an adsorbate by finite differences in our DFT code, 3 runs (101 atoms): 438 to 909 s each on 16 vCPUs (AMD EPYC, Intel Xeon)."]}